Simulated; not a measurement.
{"formula": "Pr2SbO5F", "space_group": "P2_1/c", "property": "electric field gradients and quadrupole couplings", "method": {"name": "r²SCAN", "program": "our DFT code", "known_error": "In our tests on 74 crystals, 83 quadrupole couplings of various elements lay typically 10% from the measured ones, and within 25% four times in five, though small ones can be far off."}, "notes": ["The gradients are for atoms at rest. Vzz is the tensor's principal value of largest size. A coupling is the size of eQVzz/h, for the isotope's tabulated quadrupole moment Q (Stone, IAEA, INDC(NDS)-0833, 2021). A site's number counts its element's sites in the structure's order.", "Spin–orbit coupling is left out, which can move the gradients at and beside Sb. In our tests it moved some heavy elements' by next to nothing, and Bi's in Bi₂Se₃ by over half.", "Any hyperfine field from the 4f moments of Pr is left out.", "The remaining notes are on the crystal's structure and ground state.", "Pr is calculated as trivalent, with its 4f electrons held in the core, so their moment and levels are left out. Its PAW file is pslibrary's, regenerated with an added f projector that was set by agreement with VASP.", "Pr's filled 4f level can really lie above the anions' bands, and narrow the gap greatly.", "The gap in r²SCAN is usually too narrow, unless a real 4f level lies inside it.", "The ground state's values with spin–orbit coupling are our DFT code's without it, plus the changes that VASP finds in r²SCAN, since our DFT code can't add it with our PAW files that hold 4f electrons in the core."], "structure": {"cell": {"a": 7.041, "b": 6.637, "c": 11.98, "beta": 122.08}, "sites": [["Pr", "4e", 0.0302, 0.2194, 0.4116], ["Pr", "4e", 0.4106, 0.0909, 0.2856], ["Sb", "4e", 0.2891, 0.6465, 0.4278], ["O", "4e", 0.0126, 0.0688, 0.2129], ["O", "4e", 0.2295, 0.5479, 0.5622], ["O", "4e", 0.2719, 0.5809, 0.9793], ["O", "4e", 0.35, 0.7341, 0.292], ["O", "4e", 0.3772, 0.1504, 0.9264], ["F", "4e", 0.2206, 0.1163, 0.6441]], "relaxed_in": "r²SCAN", "starting_structure": "a calculated one from the Materials Project"}, "values": {"sites": {"Pr1": {"Vzz_1e21_V_per_m2": null}, "Pr2": {"Vzz_1e21_V_per_m2": null}, "Sb": {"Vzz_1e21_V_per_m2": 6.82, "asymmetry": 0.12, "Vzz_axis": "at 57° to its shortest bond (to O)", "isotope": "121Sb", "quadrupole_coupling_size_MHz": 89.5, "highest_NQR_line_MHz": 26.8}, "O1": {"Vzz_1e21_V_per_m2": 8.05, "asymmetry": 0.52, "isotope": "17O", "quadrupole_coupling_size_MHz": 4.98, "highest_NQR_line_MHz": 1.43}, "O2": {"Vzz_1e21_V_per_m2": 7.35, "asymmetry": 0.31, "isotope": "17O", "quadrupole_coupling_size_MHz": 4.55, "highest_NQR_line_MHz": 1.34}, "O3": {"Vzz_1e21_V_per_m2": 8.2, "asymmetry": 0.06, "isotope": "17O", "quadrupole_coupling_size_MHz": 5.08, "highest_NQR_line_MHz": 1.52}, "O4": {"Vzz_1e21_V_per_m2": 7.94, "asymmetry": 0.16, "isotope": "17O", "quadrupole_coupling_size_MHz": 4.92, "highest_NQR_line_MHz": 1.47}, "O5": {"Vzz_1e21_V_per_m2": -7.1, "asymmetry": 0.54, "isotope": "17O", "quadrupole_coupling_size_MHz": 4.4, "highest_NQR_line_MHz": 1.26}, "F": {"Vzz_1e21_V_per_m2": -3.44, "asymmetry": 0.73}}}, "ground_state": {"method": "r²SCAN", "program": "our DFT code", "energy_above_hull_meV_per_atom": 0, "magnetic_order_without_4f_moments": "none"}, "notes_on_the_results": {"notes": ["In 10²¹ V/m², Vzz comes out as +15.0 (asymmetry 0.64) at Pr1 and −6.94 (asymmetry 0.67) at Pr2. That isn't given as a value, since the 4f electrons are frozen as a round shell, which leaves out their own gradient.", "Among the atoms of Sb, Vzz lies along 2 different directions.", "By Löwdin's projections, Sb's p orbital along the axis of Vzz holds 0.59 electrons, and the two across it 0.60 each on average. These counts move charge from anions to cations, so they compare only between sites with like neighbours, and to about 0.03 electron. In our tests an imbalance of under 0.2 electron followed the gradient poorly.", "The remaining notes are on the crystal's structure and ground state.", "The crystal's relaxation began in space group P2_1 with 36 atoms in the primitive cell, and ended within 0.03 Å of the higher symmetry of space group P2_1/c."]}, "run_times": {"this_property": ["Our DFT code, r²SCAN single point with electric field gradients (36 atoms, 90 k-points): 46 s on 16 vCPUs (AMD EPYC).", "Our DFT code, r²SCAN single point (36 atoms, 90 k-points): 67 s on 16 vCPUs (AMD EPYC).", "Together these used 30 vCPU-minutes."]}}